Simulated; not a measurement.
{"formula": "KZnUN3", "space_group": "P2_1/m", "property": "refractive index and optical absorption", "method": {"name": "r²SCAN by independent particles, moved to HSE06's gap, without excitons, local fields, phonons or spin–orbit coupling", "program": "dft", "known_error": "In our tests on 54 crystals with direct gaps over 1.2 eV, it missed the refractive index measured below the gap by 3% on average, while Abbe numbers were about a quarter too high, and absorption near the edge was often only half the measured."}, "notes": ["The onsets share the error of HSE06's gap. In our three tests on gaps that end in an empty f level, HSE06 without spin–orbit coupling lay 0 to 1.1 eV above the measured optical gap.", "Coordinates of k are in the reciprocal axes of the conventional cell.", "The remaining notes are on the crystal's structure and ground state.", "In our tests against measurement, r²SCAN bound U₂N₃ too strongly, by 0.12 to 0.15 eV per atom, though it had UN's formation energy right.", "The gap in r²SCAN is typically 20 to 30% too narrow, by our tests.", "With spin–orbit coupling a gap in r²SCAN is usually too narrow, so it needn't be nearer the real one than the gap without."], "caution": "Some of these results are doubtful; see the notes after them.", "values": {"refractive_index_at_long_wavelengths": 2.41, "electronic_permittivity": 5.8, "refractive_index_at_589_nm": 2.6, "refractive_index_at_589_nm_by_polarisation": {"at 27° from a": 2.11, "along b": 2.82, "at 46° from c": 2.82}, "birefringence_at_long_wavelengths": 0.558, "birefringence_at_589_nm": 0.713, "abbe_number": null, "onset_of_direct_absorption_at_1_per_μm_eV": 2.67, "onset_above_band_gap_eV": 0.33, "onset_of_direct_absorption_at_10_per_μm_eV": 3.12, "direct_absorption_at_589_nm_per_μm": 0, "efficiency_of_an_ideal_solar_cell_0.5_μm_thick_by_direct_absorption_percent": 8.6}, "structure": {"cell": {"a": 6.924, "b": 3.54, "c": 8.901, "beta": 109.55}, "sites": [["K", "2e", 0.1603, 0.25, 0.2073], ["Zn", "2e", 0.8556, 0.25, 0.4425], ["U", "2e", 0.3629, 0.25, 0.8275], ["N", "2e", 0.0574, 0.25, 0.6605], ["N", "2e", 0.5755, 0.25, 0.2906], ["N", "2e", 0.665, 0.25, 0.021]], "relaxed_in": "r²SCAN", "starting_structure": "a calculated one from the Alexandria database"}, "ground_state": {"method": "r²SCAN", "program": "dft", "energy_above_hull_meV_per_atom": 48, "magnetic_order": "none"}, "notes_on_the_results": {"notes": ["Every transition is moved up by 1.18 eV, which makes the least direct gap 2.40 eV, as in HSE06. The band gap in HSE06 is 2.34 eV, and without phonons nothing is absorbed between the two.", "The transition across r²SCAN's least direct gap, at a point near k = (0.22, 0, −0.2), is forbidden or nearly so: its Kane energy 2|p|²/m is under 0.01 eV. No transition at that point up to 3.0 eV higher has a mean Kane energy of 1 eV.", "Some polarisation reaches 1 per μm at 2.65 eV, and at 3.09 eV all of them do, a spread of 0.44 eV. The first polarisation lies at 36° from c and the last at 30° from c, 66° apart.", "Up to 9 eV, the mean ε₂, smoothed by 0.1 eV, has peaks of 5.3 at 4.1 eV, 5.6 at 4.8 eV, 5.5 at 6.0 eV and 5.3 at 6.6 eV.", "The mean index rises by 0.2320 from 656 to 486 nm, for an Abbe number of 6.9, which doesn't count, since the crystal absorbs at or near those wavelengths.", "Sunlight (AM1.5G) offers 8.4 mA/cm² above the band gap of 2.34 eV, of which a film 500 nm thick on a mirror, with no reflection at its front, absorbs 4.6 by direct transitions. With only the radiative loss of a perfect absorber with that gap, a film's efficiency would be 8.6%.", "With an empty 5f shell, the real absorption can begin far under HSE06's gap. UO₃'s begins about 1 eV under it (Wei et al., Chem. Sci. 16, 6744, 2025), and uranyl salts absorb from 2.5 eV (Skrodzki et al., Sci. Rep. 8, 11629, 2018), though our HSE06 gives UO₂F₂ a gap of 5.0 eV. If p, d or f levels of uranium form a band edge, spin–orbit coupling mixes them, which can brighten a weak or forbidden transition, though not one that parity forbids, and can shrink the spread between polarisations. r²SCAN misplaces the f levels of uranium, so the transitions from or to them are unreliable.", "Spin–orbit coupling, which is left out, narrows the least direct gap by 0.14 eV, and may move the onsets by as much."]}, "run_times": {"this_property": ["HSE06 single point with band energies (12 atoms, 72 k-points, bands at 6 k-points): 3.6 min on 16 vCPUs (Intel Xeon).", "r²SCAN single point with independent-particle optics (12 atoms, 84 k-points, 42-point k-mesh for the optics, 116 bands, k·p interpolation between the k-points): 81 s on 4 vCPUs (Intel Xeon).", "r²SCAN single point with independent-particle optics (12 atoms, 84 k-points, 1 k-point for the optics, 41 empty bands): 30 s on 4 vCPUs (Intel Xeon).", "Together these used 65 vCPU-minutes."]}}